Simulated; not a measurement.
{"formula": "BaSrMg2", "space_group": "P4/mmm", "property": "plasma frequency and Fermi velocity", "method": {"name": "r²SCAN", "program": "The DFT code and BoltzTraP2 26.3.1", "known_error": "In our tests on 28 metals, its plasma frequencies missed the measured ones by 13% in the median and were mostly too high, most of all in the magnets Fe and FeSn, at 1.7 and 2.6 times the measured."}, "notes": ["BoltzTraP2 interpolated the bands from 330 irreducible k-points. The sums over the Fermi surface are at 300 K, without spin–orbit coupling. The plasma frequency is Drude's, unscreened. All electrons are taken to have one mean free path λ, which isn't calculated. Correlations that make electrons heavier are left out."], "caution": "The crystal's structure or ground state is in some doubt; see the notes after the results.", "values": {"plasma_frequency_eV": 3.69, "rms_fermi_velocity_1e5_m_per_s": 4.83, "resistivity_times_mean_free_path_1e-16_ohm_m2": 18.9, "lowest_plasma_frequency_eV": 3.63, "highest_plasma_frequency_eV": 3.82, "resistivity_times_mean_free_path_along_best_axis_1e-16_ohm_m2": 17.8, "resistivity_times_mean_free_path_along_worst_axis_1e-16_ohm_m2": 19.4}, "structure": {"cell": {"a": 6.08, "c": 4.262}, "sites": [["Ba", "1a", 0, 0, 0], ["Sr", "1c", 0.5, 0.5, 0], ["Mg", "2e", 0, 0.5, 0.5]], "relaxed_in": "r²SCAN", "starting_structure": "a calculated one from the Alexandria database"}, "ground_state": {"method": "r²SCAN", "program": "dft", "energy_above_hull_meV_per_atom": 49, "magnetic_order": "none"}, "notes_on_the_results": {"notes": ["The plasma frequency is 3.63 eV in the ab plane and 3.82 along c, with a root mean square of 3.69. On their own k-mesh, these sums have 0.88 states per eV and atom at the Fermi level.", "The resistivity times λ is 19.4 × 10⁻¹⁶ Ω m² in the ab plane and 17.8 along c, with a harmonic mean of 18.9.", "The remaining notes are on the crystal's structure and ground state.", "Another structure of this formula, one from Alexandria in space group Fm-3m, lies 10 meV per atom below the crystal."]}, "run_times": {"this_property": ["r²SCAN single point with band energies, 5 runs (4 atoms, 300 k-points): from 10 s (bands at 135 k-points) to 21 s (bands at 320 k-points) on 4 vCPUs (Intel Xeon), summing to 82 s.", "BoltzTraP2, band interpolation and Boltzmann transport, 3 runs (4 atoms, 4 bands): from 3 s (135 irreducible k-points) to 6 s (60 irreducible k-points) on 4 vCPUs (AMD EPYC), summing to 14 s.", "Together these used 6.4 vCPU-minutes."]}}